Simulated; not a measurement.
{"formula": "Sb2O2(SO4)", "space_group": "P2_12_12", "property": "relaxed structure and formation energy", "method": {"name": "r²SCAN+rVV10", "program": "dft", "known_error": "On layered crystals in our tests, it missed measured formation enthalpies by 0.08 eV per atom and volumes by 1.9% on average. Its competing phases and elements may have used any of our builds. Put on one zero, their energies agreed within 0.13 meV per atom in nine of ten, but about one magnetic run in fifty ended in another state."}, "notes": ["A learned potential took the relaxation's first steps, and DFT finished it. No distortion of lower symmetry was looked for, except any that an order of spins or orbitals brings, so the crystal may be unstable against one.", "The values with spin–orbit coupling rest on a further run, with no atom moved. All the others leave it out.", "The hull is built from a list of measured and predicted phases of these elements, in the same method. Most of those were relaxed by a learned potential and then loosely by DFT, which in a few left the potential's cell as it was.", "A label such as O1 counts that element's sites, in the structure's order.", "The formation energy is relative to rhombohedral Sb, orthorhombic S₈ and O₂ molecules.", "Our list of phases has no other structure of this formula, so none was compared.", "The gap in r²SCAN+rVV10 is typically 20 to 30% too narrow, by our tests.", "With spin–orbit coupling a gap in r²SCAN+rVV10 is usually too narrow, so it needn't be nearer the real one than the gap without."], "structure": {"cell": {"a": 4.993, "b": 10.84, "c": 4.956}, "sites": [["Sb", "4c", 0.1338, 0.3143, 0.2059], ["S", "2a", 0, 0, 0.191], ["O", "4c", 0.0073, 0.7497, 0.8648], ["O", "4c", 0.0433, 0.1089, 0.3636], ["O", "4c", 0.239, 0.9824, 0.0154]], "relaxed_in": "r²SCAN+rVV10", "before_relaxation": {"source": "a guess, made by putting other elements into another crystal's structure, and relaxing or resizing it with learned potentials", "space_group": "P2_12_12", "cell": {"a": 4.977, "b": 10.917, "c": 5.08}, "sites": [["Sb", "4c", 0.131, 0.3116, 0.2029], ["S", "2a", 0, 0, 0.1794], ["O", "4c", 0.0045, 0.7502, 0.865], ["O", "4c", 0.0455, 0.108, 0.3485], ["O", "4c", 0.2399, 0.9813, 0.009]]}}, "values": {"formation_energy_eV_per_atom": -1.475, "energy_above_hull_meV_per_atom": 0, "cohesive_energy_eV_per_atom": 4.34, "band_gap_eV": 4.45, "gap_is_direct": false, "least_direct_gap_eV": 4.56, "density_g_per_cm3": 4.6, "volume_Å3_per_atom": 14.9, "magnetic_order": "none", "formation_energy_with_spin_orbit_eV_per_atom": -1.467, "band_gap_with_spin_orbit_eV": 4.34, "least_direct_gap_with_spin_orbit_eV": 4.45, "dimensions_of_bonding": 2, "is_polar": false, "nearest_neighbours_Å": {"S–O": 1.47, "Sb–O": 1.96}, "neighbours": {"Sb": "4 O (2 at 1.96, 1 at 2.22 and 1 at 2.40 Å, the nearest two 93° apart) [SbO₄, all to one side, with angles of 83 to 167°]", "S": "4 O (2 at 1.47 and 2 at 1.49 Å)", "O1": "2 Sb at 1.96 Å (128° apart)", "O2": "1 S at 1.47 Å and 1 Sb at 2.40 Å (S–O–Sb 126°)", "O3": "1 S at 1.49 Å and 1 Sb at 2.22 Å (S–O–Sb 129°)"}, "shortest_distances_of_other_pairs_Å": {"Sb–Sb": 3.51}, "lowest_mixture_of_other_formulas": [{"formula": "Sb6O7(SO4)2", "space_group": "Ccc2", "share_of_atoms": 0.639, "formation_energy_eV_per_atom": -1.486, "structure_is_from": "the Materials Project"}, {"formula": "Sb2O(SO4)2", "space_group": "P4_12_12", "share_of_atoms": 0.361, "formation_energy_eV_per_atom": -1.453, "structure_is_from": "the Materials Project"}], "energy_above_that_mixture_meV_per_atom": -1}, "measured": ["Measured on Sb2O2SO4 (phase not stated): density 4.89 g/cm³ (298 K).", "Measured on (SbO)2SO4 (phase not stated): density 4.89 g/cm³ (listed as specific gravity)."], "notes_on_the_results": {"notes": ["Through its 4 O, Sb shares corners with 2 Sb (Sb–O–Sb 128°) and 2 S. Through its 4 O, S shares corners with 4 Sb.", "The strongest bonds, judged by their lengths, form layers, and the shortest contact between those is O–O at 2.93 Å.", "The relaxed crystal is itself among the listed phases, one built by analogy with a form of As₂SO₆.", "No moments survive from a start with parallel spins.", "The band gap is indirect, from a point near k = (0.14, 0, 0.5) to a point near k = (0.3, 0, 0.27). The least direct gap lies at a point near k = (0.24, 0, 0.38). Here k is in the reciprocal axes of the conventional cell."]}, "run_times": {"relaxation_and_ground_state": ["The learned potential PET-MAD, first guess at the structure, which DFT may not use (18 atoms): 17 s on 4 vCPUs (Intel Xeon).", "r²SCAN+rVV10 single point, 2 runs (18 atoms): 12 s (24 k-points) and 23 s (48 k-points, spin-polarised) on 4 vCPUs (AMD EPYC).", "r²SCAN+rVV10 relaxation, 2 runs (18 atoms): 14 s (168 k-points, 2 steps) and 22 s (48 k-points, 11 steps) on 16 vCPUs (AMD EPYC).", "r²SCAN+rVV10 single point with band energies, 3 runs (18 atoms, 48 k-points): from 9 s (bands at 21 k-points) to 14 s (bands at 47 k-points) on 16 vCPUs, summing to 37 s.", "r²SCAN+rVV10+SOC single point with band energies, 2 runs (18 atoms, 24 k-points): 22 s (with a search for the band edges over many further k-points) and 28 s (bands at 16 k-points) on 16 vCPUs (AMD EPYC).", "Together these used 36 vCPU-minutes."]}}